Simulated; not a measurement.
{"formula": "Ba4Pt3Ga", "space_group": "Pmm2", "property": "orbital make-up of the electronic states", "method": {"name": "r²SCAN, with Löwdin's projections of the states", "program": "our DFT code", "known_error": "In our tests on 61 crystals, our DFT code and VASP agreed within 0.05 eV on a centre and 1 point on a share nine times in ten, but another choice of orbitals often changes a share by 10 to 60% of itself, and typically moves a centre by 0.1 eV, or by 0.3 for an early metal's d and 0.7 for a metal's p."}, "notes": ["Our DFT code projects the states on free atoms' orbitals, made orthogonal by Löwdin's method, and our own script averages over energy, so counts and shares are approximate.", "A shell's centre is the mean energy of the middle 80% of its filled states, over all its element's atoms, and its marks are the means around their 10% and 90% points. Its count includes its share of the bonds, so a formally empty shell has one too.", "Energies are from the Fermi level, and states are counted down to −12 eV, or −17 for Ba 5p, Ga 4s and Ga 4p. A shell may have gaps between its marks, so its centre is a mean and needn't be a level. Weight in a distant band can pull a mark far out, and the centre too.", "Densities of states are of both spins, and are converged to about 5%, except beside narrow peaks and in dips. Those at the Fermi level are averaged over about 0.1 eV, so beside a steep edge they take in its tail.", "The rest of the states lies in shells that aren't named, such as most elements' outer s, or in no orbital, as between the atoms. Most metals' empty p shells aren't projected on, so their neighbours' counts and shares take in part of that weight.", "The empty d shell of Ba is projected on for the shares, and not for the counts.", "The d shell of Ba is wide enough to take in part of the neighbours' states, so its weight at the Fermi level can be too high.", "These states are calculated without spin–orbit coupling, which would split Ba 5p and Pt 5d."], "values": {"filled_shells": {"Ba 5p": {"electrons_per_atom": 6.0, "centre_eV": -13.92, "lower_mark_eV": -14.3, "upper_mark_eV": -13.6}, "Pt 5d": {"electrons_per_atom": 9.4, "centre_eV": -2.71, "lower_mark_eV": -3.5, "upper_mark_eV": -1.6}, "Ga 4s": {"electrons_per_atom": 1.6, "centre_eV": -6.13, "lower_mark_eV": -7.3, "upper_mark_eV": -2.0}, "Ga 4p": {"electrons_per_atom": 2.7, "centre_eV": -1.93, "lower_mark_eV": -6.4, "upper_mark_eV": -0.2}}, "states_at_the_fermi_level_per_eV_per_atom": 0.49, "mean_states_per_eV_per_atom_in_ranges_from_the_fermi_level": {"−1.5 to 0 eV": 0.54, "−0.3 to 0 eV": 0.42, "0 to 0.3 eV": 0.62, "0 to 1.5 eV": 0.83}, "shares_at_the_fermi_level_percent": {"Ba 5d": 47, "Ga 4p": 23, "Pt 5d": 9, "Ga 4s": 1, "the rest": 20}, "states_at_the_fermi_level_per_eV_per_atom_of_its_element": {"Ba 5d": 0.46, "Pt 5d": 0.12, "Ga 4s": 0.024, "Ga 4p": 0.89}}, "structure": {"cell": {"a": 4.534, "b": 4.6, "c": 12.022}, "sites": [["Ba", "1a", 0, 0, 0], ["Ba", "1b", 0, 0.5, 0.3029], ["Ba", "1c", 0.5, 0, 0.5163], ["Ba", "1d", 0.5, 0.5, 0.7757], ["Pt", "1a", 0, 0, 0.7226], ["Pt", "1b", 0, 0.5, 0.5715], ["Pt", "1c", 0.5, 0, 0.1929], ["Ga", "1d", 0.5, 0.5, 0.1018]], "relaxed_in": "r²SCAN", "starting_structure": "a calculated one from the Alexandria database"}, "ground_state": {"method": "r²SCAN", "program": "our DFT code", "energy_above_hull_meV_per_atom": 78, "magnetic_order": "none"}, "notes_on_the_results": {"notes": ["Within 1.5 eV of the Fermi level the density of states, per eV and atom and averaged over about 0.1 eV, is highest (1.33) at +1.35 eV. Within 1.5 eV of the Fermi level it is lowest (0.16) at −0.90 eV."]}, "run_times": {"this_property": ["Our DFT code, r²SCAN single point with density of states, 2 runs (8 atoms, 192 k-points, 1,260-point k-mesh for the density of states): 34 to 67 s each on 16 vCPUs (AMD EPYC).", "Of these, the runs added for the analysis of the shells (methods run: r²SCAN) used 18 vCPU-minutes.", "Of these, the runs added for the analysis of the Fermi level (methods run: r²SCAN) used 9.1 vCPU-minutes.", "A calculation may also rest on runs that weren't added for it."]}}